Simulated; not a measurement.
{"formula": "K2B12F12·4H2O", "space_group": "P-1", "property": "electric field gradients and quadrupole couplings", "method": {"name": "r²SCAN", "program": "dft", "known_error": "In our tests on 74 crystals, 83 quadrupole couplings of various elements lay typically 10% from the measured ones, and within 25% four times in five, though small ones can be far off."}, "notes": ["The gradients are for atoms at rest. Vzz is the tensor's principal value of largest size. A coupling is the size of eQVzz/h, for the isotope's tabulated quadrupole moment Q (Stone, IAEA, INDC(NDS)-0833, 2021). A site's number counts its element's sites in the structure's order.", "Our tests had no ²H. Where water or a CH₃, NH₃ or NH₄ group turns, a measured coupling is an average, and can be far smaller.", "The remaining notes are on the crystal's structure and ground state.", "The gap in r²SCAN is typically 20 to 30% too narrow, by our tests."], "caution": "Some of these results are doubtful; see the notes after them.", "structure": {"cell": {"a": 8.258, "b": 8.464, "c": 13.037, "alpha": 99.85, "beta": 103.02, "gamma": 103.89}, "sites": [["K", "2i", 0.0352, 0.3482, 0.3663], ["K", "2i", 0.4155, 0.1582, 0.1121], ["H", "2i", 0.0231, 0.0015, 0.1843], ["H", "2i", 0.0324, 0.0579, 0.7216], ["H", "2i", 0.0826, 0.3122, 0.6087], ["H", "2i", 0.2476, 0.4587, 0.6314], ["H", "2i", 0.2714, 0.0261, 0.8442], ["H", "2i", 0.4494, 0.1525, 0.8666], ["H", "2i", 0.4614, 0.4248, 0.3358], ["H", "2i", 0.5104, 0.4581, 0.7399], ["B", "2i", 0.0128, 0.5976, 0.1295], ["B", "2i", 0.0707, 0.4075, 0.0991], ["B", "2i", 0.0629, 0.714, 0.0324], ["B", "2i", 0.1556, 0.4079, 0.9851], ["B", "2i", 0.1511, 0.5966, 0.9433], ["B", "2i", 0.2036, 0.5983, 0.085], ["B", "2i", 0.2795, 0.9552, 0.4595], ["B", "2i", 0.3867, 0.7991, 0.4278], ["B", "2i", 0.406, 0.9732, 0.365], ["B", "2i", 0.3875, 0.8773, 0.565], ["B", "2i", 0.4196, 0.1547, 0.4637], ["B", "2i", 0.4071, 0.0961, 0.5879], ["O", "2i", 0.0437, 0.978, 0.7656], ["O", "2i", 0.127, 0.4136, 0.5869], ["O", "2i", 0.3923, 0.0535, 0.8865], ["O", "2i", 0.4742, 0.5491, 0.7156], ["F", "2i", 0.0155, 0.6747, 0.2319], ["F", "2i", 0.1316, 0.3274, 0.1775], ["F", "2i", 0.1003, 0.9208, 0.4293], ["F", "2i", 0.1054, 0.8877, 0.0542], ["F", "2i", 0.2841, 0.3326, 0.9762], ["F", "2i", 0.2713, 0.673, 0.8953], ["F", "2i", 0.2991, 0.6338, 0.375], ["F", "2i", 0.3324, 0.9647, 0.2573], ["F", "2i", 0.2963, 0.7776, 0.6191], ["F", "2i", 0.3283, 0.1687, 0.6578], ["F", "2i", 0.3561, 0.2814, 0.4307], ["F", "2i", 0.3715, 0.6663, 0.1524]], "relaxed_in": "r²SCAN", "starting_structure": "a measured one from the Crystallography Open Database"}, "values": {"sites": {"K1": {"Vzz_1e21_V_per_m2": -2.13, "asymmetry": 0.28, "isotope": "39K", "quadrupole_coupling_size_MHz": 3.11, "highest_NQR_line_MHz": 1.57}, "K2": {"Vzz_1e21_V_per_m2": 1.12, "asymmetry": 0.87, "isotope": "39K", "quadrupole_coupling_size_MHz": 1.63, "highest_NQR_line_MHz": 0.911}, "H1": {"Vzz_1e21_V_per_m2": 4.22, "asymmetry": 0.11, "isotope": "2H", "quadrupole_coupling_size_MHz": 0.292, "highest_NQR_line_MHz": 0.227}, "H2": {"Vzz_1e21_V_per_m2": 4.18, "asymmetry": 0.12, "isotope": "2H", "quadrupole_coupling_size_MHz": 0.289, "highest_NQR_line_MHz": 0.225}, "H3": {"Vzz_1e21_V_per_m2": 4.3, "asymmetry": 0.11, "isotope": "2H", "quadrupole_coupling_size_MHz": 0.297, "highest_NQR_line_MHz": 0.231}, "H4": {"Vzz_1e21_V_per_m2": 3.53, "asymmetry": 0.13, "isotope": "2H", "quadrupole_coupling_size_MHz": 0.244, "highest_NQR_line_MHz": 0.191}, "H5": {"Vzz_1e21_V_per_m2": 3.59, "asymmetry": 0.13, "isotope": "2H", "quadrupole_coupling_size_MHz": 0.248, "highest_NQR_line_MHz": 0.194}, "H6": {"Vzz_1e21_V_per_m2": 4.21, "asymmetry": 0.11, "isotope": "2H", "quadrupole_coupling_size_MHz": 0.291, "highest_NQR_line_MHz": 0.226}, "H7": {"Vzz_1e21_V_per_m2": 4.19, "asymmetry": 0.11, "isotope": "2H", "quadrupole_coupling_size_MHz": 0.289, "highest_NQR_line_MHz": 0.225}, "H8": {"Vzz_1e21_V_per_m2": 4.15, "asymmetry": 0.11, "isotope": "2H", "quadrupole_coupling_size_MHz": 0.287, "highest_NQR_line_MHz": 0.223}, "B1": {"Vzz_1e21_V_per_m2": 0.84, "asymmetry": 0.16, "Vzz_axis": "towards a neighbouring F", "isotope": "11B", "quadrupole_coupling_size_MHz": 0.829, "highest_NQR_line_MHz": 0.416}, "B2": {"Vzz_1e21_V_per_m2": 1.1, "asymmetry": 0.13, "Vzz_axis": "towards a neighbouring F", "isotope": "11B", "quadrupole_coupling_size_MHz": 1.08, "highest_NQR_line_MHz": 0.542}, "B3": {"Vzz_1e21_V_per_m2": 1.06, "asymmetry": 0.03, "Vzz_axis": "towards a neighbouring F", "isotope": "11B", "quadrupole_coupling_size_MHz": 1.04, "highest_NQR_line_MHz": 0.521}, "B4": {"Vzz_1e21_V_per_m2": 0.96, "asymmetry": 0.11, "Vzz_axis": "towards a neighbouring F", "isotope": "11B", "quadrupole_coupling_size_MHz": 0.944, "highest_NQR_line_MHz": 0.473}, "B5": {"Vzz_1e21_V_per_m2": 0.96, "asymmetry": 0.22, "Vzz_axis": "towards a neighbouring F", "isotope": "11B", "quadrupole_coupling_size_MHz": 0.938, "highest_NQR_line_MHz": 0.473}, "B6": {"Vzz_1e21_V_per_m2": 1.03, "asymmetry": 0.06, "Vzz_axis": "towards a neighbouring F", "isotope": "11B", "quadrupole_coupling_size_MHz": 1.01, "highest_NQR_line_MHz": 0.506}, "B7": {"Vzz_1e21_V_per_m2": 1.03, "asymmetry": 0.17, "Vzz_axis": "towards a neighbouring F", "isotope": "11B", "quadrupole_coupling_size_MHz": 1.01, "highest_NQR_line_MHz": 0.507}, "B8": {"Vzz_1e21_V_per_m2": 0.98, "asymmetry": 0.04, "Vzz_axis": "towards a neighbouring F", "isotope": "11B", "quadrupole_coupling_size_MHz": 0.957, "highest_NQR_line_MHz": 0.479}, "B9": {"Vzz_1e21_V_per_m2": 0.95, "asymmetry": 0.04, "Vzz_axis": "towards a neighbouring F", "isotope": "11B", "quadrupole_coupling_size_MHz": 0.929, "highest_NQR_line_MHz": 0.464}, "B10": {"Vzz_1e21_V_per_m2": 1.02, "asymmetry": 0.09, "Vzz_axis": "towards a neighbouring F", "isotope": "11B", "quadrupole_coupling_size_MHz": 0.997, "highest_NQR_line_MHz": 0.499}, "B11": {"Vzz_1e21_V_per_m2": 1.14, "asymmetry": 0.07, "Vzz_axis": "towards a neighbouring F", "isotope": "11B", "quadrupole_coupling_size_MHz": 1.12, "highest_NQR_line_MHz": 0.561}, "B12": {"Vzz_1e21_V_per_m2": 0.86, "asymmetry": 0.15, "Vzz_axis": "towards a neighbouring F", "isotope": "11B", "quadrupole_coupling_size_MHz": 0.847, "highest_NQR_line_MHz": 0.425}, "O1": {"Vzz_1e21_V_per_m2": -15.1, "asymmetry": 0.79, "isotope": "17O", "quadrupole_coupling_size_MHz": 9.37, "highest_NQR_line_MHz": 2.56}, "O2": {"Vzz_1e21_V_per_m2": -14.6, "asymmetry": 0.82, "isotope": "17O", "quadrupole_coupling_size_MHz": 9.01, "highest_NQR_line_MHz": 2.45}, "O3": {"Vzz_1e21_V_per_m2": -14.7, "asymmetry": 0.8, "isotope": "17O", "quadrupole_coupling_size_MHz": 9.08, "highest_NQR_line_MHz": 2.48}, "O4": {"Vzz_1e21_V_per_m2": -14.8, "asymmetry": 0.84, "isotope": "17O", "quadrupole_coupling_size_MHz": 9.13, "highest_NQR_line_MHz": 2.48}, "F1": {"Vzz_1e21_V_per_m2": 17.3, "asymmetry": 0.04}, "F2": {"Vzz_1e21_V_per_m2": 17.0, "asymmetry": 0.07}, "F3": {"Vzz_1e21_V_per_m2": 17.2, "asymmetry": 0.05}, "F4": {"Vzz_1e21_V_per_m2": 17.2, "asymmetry": 0.09}, "F5": {"Vzz_1e21_V_per_m2": 16.9, "asymmetry": 0.03}, "F6": {"Vzz_1e21_V_per_m2": 17.2, "asymmetry": 0.04}, "F7": {"Vzz_1e21_V_per_m2": 17.4, "asymmetry": 0.05}, "F8": {"Vzz_1e21_V_per_m2": 17.2, "asymmetry": 0.03}, "F9": {"Vzz_1e21_V_per_m2": 17.1, "asymmetry": 0.03}, "F10": {"Vzz_1e21_V_per_m2": 17.3, "asymmetry": 0.03}, "F11": {"Vzz_1e21_V_per_m2": 17.2, "asymmetry": 0.05}, "F12": {"Vzz_1e21_V_per_m2": 17.2, "asymmetry": 0.13}}}, "ground_state": {"method": "r²SCAN", "program": "dft", "energy_above_hull_meV_per_atom": 241, "magnetic_order": "none"}, "notes_on_the_results": {"notes": ["By Löwdin's projections, B11's p orbital along the axis of Vzz holds 0.57 electrons, and the two across it 0.78 each on average; B2's p orbital along the axis of Vzz holds 0.57 electrons, and the two across it 0.78 each on average; B3's p orbital along the axis of Vzz holds 0.57 electrons, and the two across it 0.78 each on average. These counts move charge from anions to cations, so they compare only between sites with like neighbours, and to about 0.03 electron. In our tests such counts followed large changes of a gradient, but not always those of about 10%.", "Where the asymmetry is near 1, Vzz's sign and axis say little.", "The remaining notes are on the crystal's structure and ground state.", "The crystal's relaxation moved far from the starting structure."]}, "run_times": {"this_property": ["r²SCAN single point with electric field gradients (76 atoms, 60 k-points): 25 s on 16 vCPUs (AMD EPYC).", "r²SCAN single point (76 atoms, 60 k-points): 76 s on 16 vCPUs (Intel Xeon).", "Together these used 27 vCPU-minutes."]}}